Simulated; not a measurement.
{"formula": "Ta2B", "space_group": "I4/mcm", "property": "core-level binding energy in X-ray photoemission", "of": {"line": "Ta 4f7/2"}, "method": {"name": "HSE06 without the valence electrons' spin–orbit coupling, with a core electron lifted to the Fermi level on one atom in a supercell of 48 atoms, and the valence electrons relaxed (ΔSCF)", "program": "dft", "known_error": "In our tests without moments, this calculation in HSE06 put 15 measured lines of elements past Ti too low by 0.4 to 2.8 eV, so only differences between one element's crystals should be set against measurements."}, "notes": ["By the DFT code's own estimate, its PAW data for the atom with the hole could move these energies by up to 0.25 eV.", "The energies are the calculation's own, with no measured line to set their scale. In the supercell, the DFT code's search for a lower state of the electrons was off. Satellites, vibrations and surfaces are left out."], "values": {"binding_energy_from_the_fermi_level_eV": 21.98, "counted_from": "the Fermi level"}, "structure": {"cell": {"a": 5.787, "c": 4.865}, "sites": [["Ta", "8h", 0.1667, 0.6667, 0], ["B", "4a", 0, 0, 0.25]], "relaxed_in": "r²SCAN", "starting_structure": "a measured one from the Crystallography Open Database"}, "ground_state": {"method": "r²SCAN", "program": "dft", "energy_above_hull_meV_per_atom": 33, "magnetic_order": "none"}, "notes_on_the_results": {"notes": ["The same calculation in plain r²SCAN gives 22.61 eV. Part of that difference is the core's own, and alike in all of the element's crystals."]}, "run_times": {"this_property": ["HSE06 single point (6 atoms, 256 k-points): 14 s on 16 vCPUs (AMD EPYC).", "HSE06 ΔSCF core-level binding energy from a ground state and a spin-polarised core-hole run (48 atoms, 32 k-points): 18 min on 32 vCPUs (AMD EPYC).", "r²SCAN single point (6 atoms, 256 k-points): 4 s on 4 vCPUs (Intel Xeon).", "r²SCAN ΔSCF core-level binding energy from a ground state and a spin-polarised core-hole run (48 atoms, 32 k-points): 50 s on 16 vCPUs (AMD EPYC).", "Together these used 9.8 vCPU-hours."]}}